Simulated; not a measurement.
{"formula": "AsSeCl", "space_group": "P3m1", "property": "band gap", "method": {"name": "HSE06, without phonons or spin–orbit coupling, but for the values that name the coupling", "program": "dft", "known_error": "In our tests on 150 semiconductors to which it gave 1 to 4 eV, HSE06 missed the measured gap by 0.3 eV on average, and was up to about 1 eV too narrow in ionic ones."}, "notes": ["HSE06's band edges were sought on its k-mesh, at points where the ground state's bands lie at or near their edges, and where its own levels pointed to a narrower gap. So a place that symmetry doesn't fix is usually taken from those bands, and is only rough.", "In our tests on 16 gaps under 4 eV, HSE06 with the coupling was 0.2 eV narrower than measured on average, and it can be 1 eV narrower in an ionic crystal.", "Coordinates of k are in the reciprocal axes of the conventional cell."], "values": {"band_gap_eV": 1.68, "gap_type": "indirect", "valence_top_at": "near k = (0.07, 0, 0.49)", "conduction_bottom_at": "A", "least_direct_gap_eV": 1.74, "least_direct_gap_at": "A", "band_gap_with_spin_orbit_eV": 1.59}, "structure": {"cell": {"a": 3.703, "c": 6.044}, "sites": [["As", "1a", 0, 0, 0], ["Se", "1b", "1/3", "2/3", 0.2395], ["Cl", "1c", "2/3", "1/3", 0.7212]], "relaxed_in": "r²SCAN+rVV10", "starting_structure": "a calculated one from the Alexandria database"}, "ground_state": {"method": "r²SCAN+rVV10", "program": "dft", "energy_above_hull_meV_per_atom": 30, "band_gap_eV": 1.3, "magnetic_order": "none"}, "notes_on_the_results": {"notes": ["At their nearest, the two edges' k-points lie 0.13 Å⁻¹ apart.", "The gap with spin–orbit coupling is HSE06's, less the 0.09 eV that the coupling takes from the gap in r²SCAN on this structure.", "The remaining notes are on the crystal's structure and ground state.", "Another structure of this formula, one built by analogy with a form of AsSeI, in space group P2_1/c, whose strongest bonds, judged by their lengths, form chains, lies 13 meV per atom below the crystal."]}, "run_times": {"this_property": ["HSE06 single point with band energies (3 atoms, 243 k-points, bands at 2 k-points): 19 s on 16 vCPUs (Intel Xeon).", "r²SCAN single point, 2 runs (3 atoms): 7 s (144 k-points) and 7 s (600 k-points) on 4 vCPUs (Intel Xeon).", "r²SCAN single point with band energies, 4 runs (3 atoms, 144 k-points): from 6 s (bands at 29 k-points) to 13 s (bands at 126 k-points) on 4 vCPUs (Intel Xeon), summing to 34 s.", "r²SCAN+SOC single point with band energies (3 atoms, 144 k-points, with a search for the band edges over many further k-points): 16 s on 4 vCPUs (Intel Xeon).", "Together these used 9.3 vCPU-minutes.", "Of these, the runs added for a study of the band edges with spin–orbit coupling (methods run: r²SCAN, r²SCAN+SOC) used 4.3 vCPU-minutes.", "A calculation may also rest on runs that weren't added for it."]}}